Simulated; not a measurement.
{"formula": "WMoCr", "space_group": "I4mm", "property": "plasma frequency and Fermi velocity", "method": {"name": "r²SCAN", "program": "The DFT code and BoltzTraP2 26.3.1", "known_error": "In our tests on 28 metals, its plasma frequencies missed the measured ones by 13% in the median and were mostly too high, most of all in the magnets Fe and FeSn, at 1.7 and 2.6 times the measured."}, "notes": ["BoltzTraP2 interpolated the bands from 3641 irreducible k-points. The sums over the Fermi surface are at 300 K, without spin–orbit coupling. The plasma frequency is Drude's, unscreened. All electrons are taken to have one mean free path λ, which isn't calculated. Correlations that make electrons heavier are left out.", "These are the figures of the magnetic order that is given, and can change much with that order.", "The remaining notes are on the crystal's structure and ground state.", "r²SCAN puts the magnetic metals Cr, Fe and Co too low in energy beside many of their compounds, so one that has been made can seem unstable, most of all where that element is among its competing phases."], "caution": "The crystal's structure or ground state is in some doubt; see the notes after the results.", "structure": {"cell": {"a": 3.07, "c": 9.19}, "sites": [["W", "2a", 0, 0, 0], ["Mo", "2a", 0, 0, 0.326], ["Cr", "2a", 0, 0, 0.6629]], "relaxed_in": "r²SCAN", "starting_structure": "a calculated one from the Alexandria database"}, "values": {"plasma_frequency_eV": 5.0, "rms_fermi_velocity_1e5_m_per_s": 4.9, "resistivity_times_mean_free_path_1e-16_ohm_m2": 10.8, "lowest_plasma_frequency_eV": 4.97, "highest_plasma_frequency_eV": 5.05, "resistivity_times_mean_free_path_along_best_axis_1e-16_ohm_m2": 10.1, "resistivity_times_mean_free_path_along_worst_axis_1e-16_ohm_m2": 11.2}, "ground_state": {"method": "r²SCAN", "program": "dft", "energy_above_hull_meV_per_atom": 156, "magnetic_order": "antiferromagnetic", "kind_of_order_is_decided_in_this_method": false}, "notes_on_the_results": {"notes": ["The plasma frequency is 4.97 eV in the ab plane and 5.05 along c, with a root mean square of 5.00. On their own k-mesh, these sums have 0.57 states per eV and atom at the Fermi level.", "The resistivity times λ is 11.2 × 10⁻¹⁶ Ω m² in the ab plane and 10.1 along c, with a harmonic mean of 10.8.", "The remaining notes are on the crystal's structure and ground state.", "The magnetic order is undecided, since the lowest states are too close to rank with confidence. DFT often gives a metal weak moments that the real one lacks, so this one's may not be real."]}, "run_times": {"this_property": ["r²SCAN single point with band energies (6 atoms, 1,014 k-points, bands at 98 k-points, spin-polarised): 55 s on 4 vCPUs (Intel Xeon).", "r²SCAN single point with band energies, 13 runs (6 atoms, 1,014 k-points, spin-polarised): from 27 s (bands at 216 k-points) to 51 s (bands at 728 k-points) on 16 vCPUs, summing to 7.9 min.", "BoltzTraP2, band interpolation and Boltzmann transport, 4 runs (6 atoms): from 10 s (14 bands, 98 irreducible k-points) to 22 s (16 bands, 1,397 irreducible k-points) on 4 vCPUs (AMD EPYC), summing to 54 s.", "BoltzTraP2, band interpolation and Boltzmann transport (6 atoms, 16 bands, 3,641 irreducible k-points): 65 s on 32 vCPUs (AMD EPYC).", "Together these used 2.8 vCPU-hours."]}}